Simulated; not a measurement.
{"step": "CHCHCCHCH* → CHCHCCHC* + H*", "face": "η₂-CuAl(001)", "about": "Part of a network of reactions for the thermal atomic layer deposition of CuAl on itself. The slab was cut from the crystal at rev-vdW-DF2's lattice (a = 12.064, b = 4.085, c = 6.914 Å), and is 11.3 Å thick, with its lowest 70% of atoms held and Al and Cu outermost. That cell is monoclinic, with β = 124.9°. In rev-vdW-DF2 it had the lowest surface energy of 43 endings of 6 low-index faces that aren't polar, each in its smallest cell, at chemical potentials midway between those of the film's equilibria with its two neighbouring solids. In rev-vdW-DF2's tests of this slab with Cl, CO and an adatom, a finer k-mesh than the energies' moved an energy of adsorption by up to 0.02 eV (1.6%), a wider cell (where the site was the same) by 0.01 eV (1.1%), and more held layers by 0.05 eV (3.6%), where the percentages are of those energies' mean size. The film is taken to be this form of the crystal, though it may grow in another, or be amorphous.", "method": "Plane-wave PAW DFT in our DFT code. rev-vdW-DF2 made the structures and vibrations, from starts that learned potentials proposed, and r²SCAN+rVV10, optB88-vdW and RPBE are single points on those structures. optB88-vdW is close kin to rev-vdW-DF2, so their agreement shows little, and RPBE has no dispersion, so it binds large fragments too weakly. A star marks what is adsorbed. Each fragment is alone in its cell on a clean face, where a film that grows is crowded and rough. Energies are electronic, with no zero-point energy unless they say so. The slab is Al60Cu55, with its lowest 80 atoms held, in a cell of 1.23 nm² by 27.5 Å, with a dipole correction. Its k-mesh is 2×2 shifted for structures and 3×3 shifted for energies, which are extrapolated from a Gaussian smearing of 0.2 eV. Each energy had a search for lower electronic states. rev-vdW-DF2's also tested for a magnet, and the other methods have spin only where it found one. Wavenumbers are with the slab held still, so by the reduced mass the stretch of a bond to one of its atoms is too low, by up to about half where that atom is much the lighter. Reactants and products are each at their lowest found, and apart, from runs that aren't among those timed here. Atoms count as bonded within 1.22 times the sum of their covalent radii plus 0.1 Å, and hollows of different stacking aren't told apart.", "search": "The learned potential PET-MAD began 18 scans and 40 guesses with the bonds half made, and refined the lowest, which it also tried at 24 other places. Another learned potential climbed from 32 copies of the lowest tops. DFT tried 3 of the lowest paths, and a lower one may exist. Moves between sites and conformers are taken to be faster than the step. One calculator jumped between all these structures, which is the likely cause of any warning on its trajectory's energy.", "known_errors": ["Against 15 barriers of small molecules on Ru, Rh, Ir and NiAl, derived from measurements (three are those of functionals that match molecular beams, one of them RPBE), the mean absolute error was 0.41 eV (46% of the mean size) in rev-vdW-DF2, 0.50 (55%) in r²SCAN+rVV10, 0.35 (39%) in optB88-vdW and 0.16 (18%) in RPBE. On average rev-vdW-DF2 put the 7 from the gas 0.56 eV (77%) too low, the 5 splittings on the surface 0.29 eV (31%) too low and the 3 recombinations 0.28 eV (22%) too high. In rev-vdW-DF2, 29 differences between them of over 0.2 eV (0.87 on average) were 58% off, and 86% had the right sign. So rev-vdW-DF2 missed our pass mark (0.2 eV and 25%, with differences under 50% off and 85% right in sign). RPBE met it. Trends between faces are barely tested. No measured case had a halogen, a precursor or a large ligand, or was on Mo or a silicide.", "A random 162 steps were searched again on PET-MAD alone, about three times as hard and from another seed. In rev-vdW-DF2 its top was over 0.1 eV lower (about 14% of a typical barrier) in 24, and that much higher in 11. Only 10 of the lower ones were converged saddles that lead to the products, and those were at most 0.5 eV lower.", "As a test of the program alone, VASP made r²SCAN+rVV10 single points on the same structures for 1099 steps of smaller fragments without spin. Its barriers differed from our DFT code's by a mean 0.004 eV (0.6% of their mean size), and by at most 0.03."], "outcome": "The top is a saddle that was converged on DFT's forces, with a negative curvature along its mode. DFT relaxations from its two sides gave the structures before and after it. Those could stop at 0.05 eV/Å, so either may be a shelf and no true minimum.", "top_above_the_reactants_eV": {"rev-vdW-DF2": 1.91, "r²SCAN+rVV10": 2.04, "optB88-vdW": 1.91, "RPBE": 2.05, "range": "0.14 eV, 7% of their mean size (0.13 eV without RPBE)"}, "reaction_energy_eV": {"rev-vdW-DF2": 1.06, "r²SCAN+rVV10": 1.12, "optB88-vdW": 1.03, "RPBE": 1.19, "range": "0.16 eV, 15% of their mean size (0.09 eV without RPBE)", "signs": "agree"}, "rates": {"about": "By transition-state theory, at kT/h over the highest in free energy of the top and the two sides, with no tunnelling, diffusion or count of equivalent paths. Where two fragments meet, a constant is per site, and is to be multiplied by both coverages. The adsorbate's atoms vibrate harmonically on a rigid slab, with imaginary modes and those under 50 cm⁻¹ raised to that, which understates the entropy of what is loosely bound.", "°C": [200, 300, 400], "forward": {"rev-vdW-DF2_zero_point_change_to_the_top_eV": -0.17, "rev-vdW-DF2_prefactor_over_the_top_at_300_°C_per_s": "1.4e+13", "log10_rate_constant_per_s": {"rev-vdW-DF2": [-5.5, -2.2, 0.2], "r²SCAN+rVV10": [-6.9, -3.3, -0.8], "optB88-vdW": [-5.5, -2.2, 0.2], "RPBE": [-7.0, -3.4, -0.9], "range": [1.5, 1.2, 1.1], "range_without_RPBE": [1.4, 1.1, 1.0]}}, "backward": {"rev-vdW-DF2_zero_point_change_to_the_top_eV": -0.04, "rev-vdW-DF2_prefactor_over_the_top_at_300_°C_per_s": "8.6e+12", "log10_rate_constant_per_s": {"rev-vdW-DF2": [4.2, 5.8, 6.9], "r²SCAN+rVV10": [3.4, 5.1, 6.3], "optB88-vdW": [3.8, 5.5, 6.6], "RPBE": [4.1, 5.7, 6.8], "range": [0.8, 0.7, 0.6], "range_without_RPBE": [0.8, 0.7, 0.6]}}}, "in_rev-vdW-DF2": {"apart": {"CHCHCCHCH*": "C to 2 Al; C to 1 Al and 1 Cu (×2)", "CHCHCCHC*": "C to 2 Al and 1 Cu; C to 1 Al and 1 Cu (×2)", "H*": "H to 1 Al"}, "along_the_path": {"before": {"eV_against_the_top_on_the_structures_mesh": -1.76, "parting_C8–H9_Å": 1.1, "bonded": "C to 1 Al and 1 Cu (×2); C to 2 Al"}, "top": {"eV_against_the_top_on_the_structures_mesh": 0.0, "parting_C8–H9_Å": 1.93, "bonded": "C to 1 Al (×3); C to 1 Al and 2 Cu; H to 1 Cu"}, "after": {"eV_against_the_top_on_the_structures_mesh": -0.4, "parting_C8–H9_Å": 3.09, "bonded": "C to 1 Al (×3); C to 2 Al and 2 Cu; H to 1 Al and 1 Cu"}}, "at_the_top": {"bonds_to_the_slab_Å": {"C1–Al(s)": [1.98], "C5–Al(s)": [2.0], "C6–Al(s)": [2.3], "C8–Al(s)": [1.91], "C8–Cu(s)": [2.08, 2.19], "H9–Cu(s)": [1.54]}, "own_bonds_Å": {"C1–H2": 1.1, "C1–C3": 1.37, "C3–H4": 1.1, "C3–C5": 1.44, "C5–C6": 1.41, "C6–H7": 1.1, "C6–C8": 1.45}, "bader_charge_e": -2.82, "bader_charges_e": {"C1": -0.68, "H2": 0.01, "C3": -0.04, "H4": 0.01, "C5": -0.67, "C6": -0.3, "H7": 0.04, "C8": -1.05, "H9": -0.14}, "work_function_eV": {"clean": 4.09, "with_it": 4.18}, "d_band_centre_of_the_bonded_atoms_when_clean_eV": -3.59, "largest_move_of_a_slab_atom_Å": 0.52, "wavenumbers_cm-1": "656i 111 181 236 258 318 322 370 405 425 473 597 677 708 780 931 1027 1115 1174 1190 1286 1359 1453 1704 2937 2941 2996", "structure_Å": "C1 0.00 0.00 2.15; H2 -0.24 0.75 2.92; C3 0.75 -1.07 2.56; H4 1.12 -1.12 3.60; C5 1.13 -2.14 1.67; C6 2.30 -2.92 1.77; H7 2.98 -2.81 2.62; C8 2.49 -4.03 0.86; H9 1.19 -5.27 1.56; Al(s) -0.23 0.48 0.24; Al(s) 0.01 -2.86 0.18; Al(s) 3.19 -1.60 0.11; Cu(s) 2.17 -3.52 -1.24; Cu(s) 1.05 -5.28 0.03; Al(s) 3.80 -5.27 0.22"}}, "run_times": ["a search for a fragment's poses with the learned potential PET-MAD (124 atoms): 1,756 s on 16 vCPUs (Intel Xeon).", "a search for a step's saddles with the learned potential PET-MAD (124 atoms): 1,126 s on 16 vCPUs (Intel Xeon).", "rev-vdW-DF2 search for a saddle and its ends in our DFT code, with the learned potential PET-MAD choosing the steps, 2 runs (124 atoms): 551 to 3,018 s each on 16 vCPUs (AMD EPYC, Intel Xeon).", "rev-vdW-DF2 relaxation of a slab in our DFT code (115 atoms): 109 s on 16 vCPUs (Intel Xeon).", "rev-vdW-DF2 single point on a slab in our DFT code, with a search for lower electronic states, 3 runs (115 to 124 atoms): 61 to 696 s each on 16 vCPUs (AMD EPYC, Intel Xeon).", "r²SCAN+rVV10 single point on a slab in our DFT code, with a search for lower electronic states, 2 runs (115 to 124 atoms): 171 to 183 s each on 16 vCPUs (AMD EPYC).", "optB88-vdW single point on a slab in our DFT code, with a search for lower electronic states, 2 runs (115 to 124 atoms): 129 to 266 s each on 16 vCPUs (Intel Xeon).", "RPBE single point on a slab in our DFT code, with a search for lower electronic states, 2 runs (115 to 124 atoms): 43 to 113 s each on 16 vCPUs (AMD EPYC, Intel Xeon).", "searches for saddles and their ends with a learned potential, and not DFT (124 atoms): 28 s on one shared H100.", "rev-vdW-DF2 force constants of an adsorbate by finite differences in our DFT code, 2 runs (124 atoms): 627 to 986 s each on 16 vCPUs (AMD EPYC, Intel Xeon)."]}